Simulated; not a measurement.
{"formula": "IrO2", "space_group": "P4_2/mnm", "property": "dilute substitutional solute", "of": {"solute": "Bi"}, "method": {"name": "r²SCAN supercell, relaxed in a fixed cell and corrected for its strain", "program": "dft", "known_error": "In pure non-magnetic metals, plain r²SCAN missed 22 measured heats of solution by 0.13 eV on average and up to 0.5, 32 changes of volume by 0.6 Å³ and up to 3.8, with transition metals' the worst, and 18 bindings with a vacancy by 0.07 eV and up to 0.2, and all three heats at saturation were 0.3 to 0.7 eV too high; no compound was checked."}, "notes": ["One atom of Bi took the place of one of Ir or O in a supercell of 72 atoms that repeats every 9.5 Å, and the atoms were relaxed in the fixed cell. Each of two unlike sites was calculated.", "No site between the atoms was calculated. Each relaxation kept its starting symmetry, so a lower form with less would have been missed. Zero-point motion and the entropy of vibrations are left out.", "The values leave out spin–orbit coupling."], "caution": "Some of these results are doubtful; see the notes after them.", "values": {"replaces": "Ir", "heat_of_solution_from_its_element_eV": 0.23, "chemical_potential_of_the_replaced_atom_for_that_heat_from_its_element_eV": -0.65, "heat_of_solution_at_saturation_eV": 1.83, "change_of_volume_Å3_per_solute_atom": 10.3}, "structure": {"cell": {"a": 4.487, "c": 3.162}, "sites": [["Ir", "2a", 0, 0, 0], ["O", "4f", 0.3087, 0.3087, 0]], "relaxed_in": "r²SCAN", "starting_structure": "a measured one from the Crystallography Open Database"}, "ground_state": {"method": "r²SCAN", "program": "dft", "energy_above_hull_meV_per_atom": 0, "magnetic_order": "none"}, "notes_on_the_results": {"notes": ["Its heat of solution on Ir is 0.23 eV, counted from rhombohedral Bi (space group R-3m). That is for the growth of the host that favours the solute most, with a chemical potential, counted from the element at 0 K, of −0.65 eV for Ir, in equilibrium with O₂ gas at 1000 K and 1 bar. It would be 7.36 eV on O, in the growth that favours each. At saturation the heat on Ir is 1.83 eV, with chemical potentials, counted from the elements at 0 K, of −1.61 eV for Bi and −0.65 eV for Ir, in equilibrium with O₂ gas at 1000 K and 1 bar and solid Bi₂Ir₂O₇ from the Materials Project. The higher that is, the less dissolves.", "Relaxing moves the nearest atoms: 6 O by 0.14 Å outwards on average. By the cell's stress and the host's bulk modulus, each atom of Bi would swell the crystal by 10.3 Å³, or 97% of a mean atom's volume. For the fixed cell's strain, 0.09 eV has been taken off its energy there. For so large a misfit, larger cells changed the heats by up to 0.2 eV in our tests. No moment was put on the solute."]}, "run_times": {"this_property": ["Choice of a supercell: 2 s on 16 vCPUs (AMD EPYC).", "r²SCAN single point, 7 runs: from 12 s (6 atoms, 2,160 k-points) to 5.1 min (72 atoms, 180 k-points) on 16 vCPUs (AMD EPYC), summing to 13 min.", "r²SCAN relaxation in a fixed cell, 4 runs (72 atoms, 3×3×3 k-mesh): from 51 s (5 steps) to 3.9 min (17 steps) on 16 vCPUs (AMD EPYC), summing to 7.3 min.", "Together these used 5.5 vCPU-hours.", "Its runs, timed or not, include those on the perfect crystal, but not any shared ones behind its elements' energies and its competing phases."]}}